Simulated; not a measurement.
{"formula": "CuRhF6", "space_group": "R-3", "property": "band gap", "method": {"name": "HSE06, without phonons or spin–orbit coupling", "program": "dft", "known_error": "In our tests on 44 magnetic insulators of 3d metals, HSE06 missed the measured gap, mostly an edge of absorption, by 0.7 eV on average, and was usually too wide."}, "notes": ["Coordinates of k are in the reciprocal axes of the conventional cell.", "The remaining notes are on the crystal's structure and ground state.", "r²SCAN can choose the wrong magnetic order, or give one to a crystal that really has none."], "caution": "The crystal's structure or ground state is in some doubt; see the notes after the results.", "values": {"band_gap_eV": 1.09, "gap_type": "direct", "valence_top_at": "zone-boundary point k = (0.5, 0, 0.5)", "conduction_bottom_at": "zone-boundary point k = (0.5, 0, 0.5)", "least_direct_gap_eV": 1.09}, "structure": {"cell": {"a": 4.855, "c": 13.453}, "sites": [["Cu", "3a", 0, 0, 0], ["Rh", "3b", 0, 0, 0.5], ["F", "18f", -0.001, 0.3478, 0.25]], "relaxed_in": "r²SCAN", "starting_structure": "a calculated one from the Open Quantum Materials Database"}, "ground_state": {"method": "r²SCAN", "program": "dft", "energy_above_hull_meV_per_atom": 0, "band_gap_eV": 0.29, "magnetic_order": "ferromagnetic"}, "notes_on_the_results": {"notes": ["Both edges belong to the minority spin.", "The remaining notes are on the crystal's structure and ground state.", "The ground state leaves out spin–orbit coupling, which is strong on Rh, and can change or remove the moments, and with them the order and any gap."]}, "run_times": {"this_property": ["HSE06 single point with band energies (8 atoms, 98 k-points, bands at 7 k-points, spin-polarised): 25 s on 16 vCPUs (AMD EPYC)."]}}